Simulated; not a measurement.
{"formula": "Cr3Ir", "space_group": "Pm-3n", "property": "lattice thermal conductivity", "of": {"temperature_K": 300}, "method": {"name": "the phonons' Boltzmann equation with three-phonon, four-phonon and isotope scattering but none by electrons or spins, and wave-like tunnelling between branches, on forces from r²SCAN", "program": "The DFT code, phono3py 4.13 and FourPhonon 1.3, with our own scripts for the force constants", "known_error": "Our test against measurement left out runs that failed such a check."}, "notes": ["The supercells' electrons are smeared by 0.2 eV, which weakens any anomaly that comes from the Fermi surface.", "Wavevectors q are in the reciprocal axes of the conventional cell.", "The values leave out spin–orbit coupling.", "The remaining notes are on the crystal's structure and ground state.", "A real form can lie above another if it is made at high pressure or temperature. DFT can also misrank two forms, as r²SCAN puts rutile above anatase, and hcp Co above bcc.", "r²SCAN puts the magnetic metals Cr, Fe and Co too low in energy beside many of their compounds, so one that has been made can seem unstable, most of all where that element is among its competing phases.", "r²SCAN can give a metal moments that are too large, or that the real one lacks, and can choose the wrong order."], "caution": "Some of these results are doubtful; see the notes after them.", "structure": {"cell": {"a": 4.716}, "sites": [["Cr", "6c", 0.25, 0, 0.5], ["Ir", "2a", 0, 0, 0]], "relaxed_in": "r²SCAN", "starting_structure": "a measured one from the Crystallography Open Database"}, "values": {"conductivity_W_per_m_K": null}, "ground_state": {"method": "r²SCAN", "program": "dft", "energy_above_hull_meV_per_atom": 89, "magnetic_order": "antiferromagnetic"}, "notes_on_the_results": {"notes": ["The conductivity isn't settled, since the fitted force constants miss the cubic forces by 31.6%, where the limit is 25%. That is a failure of the fit, which in a magnet or a metal can come of the electrons changing their state as the atoms move.", "The solution itself came to 17.5 W/(m K), as a mean over directions. That and the figures below may be far off, and count as no values. The force constants were fitted to the forces in 62 randomly displaced supercells, without the long-range forces of Born charges, which need a gap.", "The forces are those of the antiferromagnetic state that was calculated, at 0 K. Its spins then have less symmetry than the crystal, so the fit averages the force constants over their domains, and misses the harmonic forces by 9.1%. Heat that the spins carry is left out, and so is their scattering of phonons. That scattering would lower the lattice's part, above all where the spins are disordered. In r²SCAN the crystal has no gap, or one of under 0.1 eV. Heat that electrons carry, which is most of a good metal's, is left out, and so is their scattering of phonons. In our test, InAs, InSb and black phosphorus, whose calculated gaps are under 0.1 eV, came within 13% of their measured conductivities. Cu, TiC and θ-TaN came within 15% of the lattice's part in published calculations that have that scattering, but W was 4 times as high. Al was about 2 to 3.5 times as high as published even without it. TiN, HfN, TaC and NbC, which were checked for their high values, were 4 to 9 times as high as published lattice parts.", "The heat capacity is 2.92 MJ/(m³ K). In displacements as large as classical thermal motion's, the cubic forces are 12% of the harmonic ones. The strongest bonds set that figure, which says little of a loosely held atom. Over all the modes, most of which carry little heat, the phonons' widths are on average 0.4% of their frequencies. Four-phonon collisions make 3% of the scattering of those that carry the heat.", "Half of the heat is carried by phonons below 81 cm⁻¹, and nine tenths below 239, in a spectrum that reaches 287 and whose widest gap runs from 131 to 160. Half is carried by free paths of over 42 nm, in modes that hold 2.2% of the heat capacity. Half is carried by phonons that are faster than 2.5 km/s, and half by those that live longer than 17 ps. These medians follow whichever modes still carry the heat, so more scattering can raise them.", "By frequency, in steps of 50 cm⁻¹ from zero, the shares of the heat are 31, 30, 8, 9, 17 and 5%. By branch, counted from the lowest at each wavevector, the first 6 carry 23, 18, 23, 2, 1 and 1%, and the other 18 together 31%.", "These are the 8 modes with the largest shares of the heat on this mesh of 1,331 wavevectors, each with its number of equivalent wavevectors, its frequency, speed and lifetime, and their joint share: branch 3 at q = (1/11, 1/11, 0), ×12, 46 cm⁻¹, 4.8 km/s, 66 ps, 5.1%; branch 3 at q = (1/11, 0, 0), ×6, 35 cm⁻¹, 5.3 km/s, 87 ps, 4.7%; branch 1 at q = (1/11, 1/11, 0), ×12, 26 cm⁻¹, 2.9 km/s, 110 ps, 3.1%; branch 1 at q = (1/11, 0, 0), ×6, 19 cm⁻¹, 2.9 km/s, 170 ps, 2.6%; branch 2 at q = (1/11, 0, 0), ×6, 19 cm⁻¹, 2.9 km/s, 170 ps, 2.6%; branch 2 at q = (1/11, 1/11, 0), ×12, 31 cm⁻¹, 3.3 km/s, 74 ps, 2.6%; branch 1 at q = (2/11, 1/11, 0), ×24, 41 cm⁻¹, 2.8 km/s, 54 ps, 2.2%; branch 3 at q = (1/11, 1/11, 1/11), ×8, 55 cm⁻¹, 4.6 km/s, 52 ps, 2.2%. The modes nearest Γ also stand for the longer waves that the mesh misses, so their shares, and those of the lowest frequencies, depend on the mesh.", "It would be 3% higher without four-phonon scattering, 6% higher with one isotope of each element, and 1% lower by relaxation times, which treat every collision as resisting the flow. Tunnelling between modes gives 2% of it, or 0.40 W/(m K), which is left out of the shares of the heat above. Tunnelling isn't calculated again for any figure in grains, with one isotope or without four-phonon scattering. Our own correction for the longest sound waves, which phono3py's mesh samples poorly, gives 9% of the conductivity. In grains of 100 nm, whose walls scatter every phonon, it is 10.8 W/(m K), or 62% as much.", "A separate calculation of its harmonic spectrum, by frozen waves, found no imaginary mode at its own wavevectors.", "The remaining notes are on the crystal's structure and ground state.", "Another structure of this formula, one built by analogy with a form of Mn₃Ir, in space group Cmcm, lies 7 meV per atom below the crystal.", "In its magnetic order, a distortion strains the crystal by up to 1.2%, which is averaged out in the structure that is given."]}, "run_times": {"this_property": ["Drawing of randomly displaced supercells: 1 s on 4 vCPUs (AMD EPYC).", "r²SCAN single point, 66 runs (spin-polarised): from 33 s (24 atoms, 48 k-points) to 2.6 min (40 atoms, 128 k-points) on 16 vCPUs, summing to 84 min.", "phono3py and FourPhonon, phonon Boltzmann transport with three-phonon scattering and randomly sampled four-phonon processes, after a fit of force constants to given forces (8 atoms, 1,331 three-phonon q-points): 70 s on 16 vCPUs (AMD EPYC).", "Together these used 23 vCPU-hours."]}}